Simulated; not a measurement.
{"formula": "Ti3InN", "space_group": "Pm-3m", "property": "dilute substitutional solute", "of": {"solute": "Al"}, "method": {"name": "r²SCAN supercell, relaxed in a fixed cell and corrected for its strain", "program": "dft", "known_error": "In pure non-magnetic metals, plain r²SCAN missed 22 measured heats of solution by 0.13 eV on average and up to 0.5, 32 changes of volume by 0.6 Å³ and up to 3.8, with transition metals' the worst, and 18 bindings with a vacancy by 0.07 eV and up to 0.2, and all three heats at saturation were 0.3 to 0.7 eV too high; no compound was checked; no magnet was checked in this functional."}, "notes": ["One atom of Al took the place of one of In or Ti or N in an antiferromagnetic supercell of 60 atoms that repeats every 9.5 Å, and the atoms were relaxed in the fixed cell. Each of four unlike sites was calculated.", "The remaining notes are on the crystal's structure and ground state.", "A real form can lie above another if it is made at high pressure or temperature. DFT can also misrank two forms, as r²SCAN puts rutile above anatase, and hcp Co above bcc."], "caution": "The crystal's structure or ground state is in some doubt; see the notes after the results.", "structure": {"cell": {"a": 4.194}, "sites": [["Ti", "3c", 0, 0.5, 0.5], ["In", "1a", 0, 0, 0], ["N", "1b", 0.5, 0.5, 0.5]], "relaxed_in": "r²SCAN", "starting_structure": "a calculated one from the Materials Project"}, "values": {"replaces": "In", "heat_of_solution_from_its_element_eV": -0.72, "chemical_potential_of_the_replaced_atom_for_that_heat_from_its_element_eV": -0.47, "heat_of_solution_at_saturation_eV": 0.18, "change_of_volume_Å3_per_solute_atom": -4.6}, "ground_state": {"method": "r²SCAN", "program": "dft", "energy_above_hull_meV_per_atom": 28, "magnetic_order": "antiferromagnetic"}, "notes_on_the_results": {"notes": ["Its heat of solution on In is −0.72 eV, counted from fcc Al (space group Fm-3m), so dissolving it gives off heat. By these energies the host lies above a mixture of other phases, and so can't grow in equilibrium. The conditions that those would set stand in for its growth, with a chemical potential, counted from the element at 0 K, of −0.47 eV for In. The heat would be 1.24 eV on Ti, 1.43 eV on Ti and 2.75 eV on N. At saturation the heat on In is 0.18 eV, with chemical potentials, counted from the elements at 0 K, of −0.90 eV for Al and −0.47 eV for In, in equilibrium with solid Ti₂N from the Materials Project, solid Ti₆In₂N (structure by analogy), solid Ti₂InN from the Materials Project and solid Ti₃AlN (structure by analogy). That heat depends on how stable solid Ti₆In₂N and solid Ti₃AlN really are, for which only a predicted structure was used. The higher the heat at saturation, the less dissolves. The host lies 25 meV per atom above its competing phases of other formulas, and is taken as level with them for the chemical potentials, which is a convention: setting them by the host and some of those phases could move a heat by many times that much.", "With the Al on In, relaxing moves the nearest atoms: 12 Ti by 0.05 Å inwards on average. The Al stays on the site, and as nearest neighbours has 12 Ti at 2.86 to 2.99 Å. By the cell's stress and the host's bulk modulus, each atom of Al would shrink the crystal by 4.6 Å³, or 31% of a mean atom's volume. The Al has next to no moment.", "On Ti the Al would change the volume by −3.2 Å³, and has 2 N at 1.95 Å. On Ti it would change the volume by −2.7 Å³, and has 2 N at 1.99 Å. On N it would change the volume by +26.4 Å³, and has 6 Ti at 2.33 to 2.40 Å.", "No site between the atoms was calculated. Each cell was relaxed again after the Al had been pushed 0.3 Å off its place, so that no symmetry could hold it. That gained no more than 0.02 eV. A lower form may still have been missed. Zero-point motion and the entropy of vibrations are left out.", "The remaining notes are on the crystal's structure and ground state.", "The crystal lies 28 meV per atom above another structure of this formula, one from OQMD in space group Cmcm.", "DFT often gives a metal weak moments that the real one lacks, so this one's may not be real.", "In its magnetic order, a distortion strains the crystal by up to 2.8% and shifts atoms by up to 0.02 Å, which is averaged out in the structure that is given."]}, "run_times": {"this_property": ["Choice of a supercell: 3 s on 16 vCPUs (AMD EPYC).", "r²SCAN single point (10 atoms, 960 k-points, spin-polarised): 79 s on 16 vCPUs (AMD EPYC).", "r²SCAN single point, 6 runs (spin-polarised): from 74 s (10 atoms, 960 k-points) to 8.5 min (60 atoms, 160 k-points) on 16 vCPUs (AMD EPYC), summing to 30 min.", "r²SCAN relaxation in a fixed cell, 12 runs (60 atoms, 3×3×3 k-mesh, spin-polarised): from 1.7 min (4 steps) to 4.1 min (6 steps) on 16 vCPUs (AMD EPYC), summing to 34 min.", "Together these used 18 vCPU-hours.", "Its runs, timed or not, include those on the perfect crystal, but not any shared ones behind its elements' energies and its competing phases."]}}